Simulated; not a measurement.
{"formula": "LiMg2AtO6", "space_group": "R3", "property": "relaxed structure and formation energy", "method": {"name": "r²SCAN", "program": "our DFT code", "known_error": "On oxides and halides in our tests, it missed measured formation enthalpies by 0.07 eV per atom and volumes by 1% on average. Its competing phases and elements may have used any of our builds."}, "notes": ["A learned potential took the relaxation's first steps, and DFT finished it. No distortion of lower symmetry was looked for, except any that an order of spins or orbitals brings, so the crystal may be unstable against one.", "The values with spin–orbit coupling rest on a further run, with no atom moved. All the others leave it out. In our tests on six compounds, our DFT code and VASP differed by 0.01 eV per atom on average in the coupling's effect on the formation energy.", "A label such as Mg1 counts that element's sites, in the structure's order.", "Our list of phases has no other structure of this formula, so none was compared.", "Nearly all the compounds of At from which the hull is built are copies of like elements' compounds, so a missing competing phase is likelier than usual.", "Spin–orbit coupling, left out unless a result names it, is strong in At. In our r²SCAN tests it raised four astatides' formation energies by 0.2 eV per At atom, lowered KAtF₄'s by as much, and narrowed the astatides' gaps by up to 0.9 eV.", "Astatine has no stable isotope, so this crystal is radioactive.", "The gap in r²SCAN is typically 20 to 30% too narrow, by our tests."], "structure": {"cell": {"a": 5.239, "c": 14.302}, "sites": [["Li", "3a", 0, 0, 0], ["Mg", "3a", 0, 0, 0.2217], ["Mg", "3a", 0, 0, 0.7306], ["At", "3a", 0, 0, 0.5293], ["O", "9b", 0.0175, 0.3263, 0.1265], ["O", "9b", 0.0456, 0.6779, 0.286]], "relaxed_in": "r²SCAN", "before_relaxation": {"source": "a guess, made by putting other elements into another crystal's structure, with its cell estimated from like compounds, by learned potentials and a fit to DFT's volumes", "space_group": "R3", "cell": {"a": 5.245, "c": 14.336}, "sites": [["Li", "3a", 0, 0, 0], ["Mg", "3a", 0, 0, 0.2216], ["Mg", "3a", 0, 0, 0.7274], ["At", "3a", 0, 0, 0.5264], ["O", "9b", 0.0085, 0.3155, 0.1257], ["O", "9b", 0.0476, 0.6817, 0.2866]]}}, "values": {"formation_energy_eV_per_atom": -1.621, "energy_above_hull_meV_per_atom": 80, "band_gap_eV": 1.83, "gap_is_direct": false, "least_direct_gap_eV": 1.95, "density_g_per_cm3": 5.3, "volume_Å3_per_atom": 11.33, "magnetic_order": "none", "formation_energy_with_spin_orbit_eV_per_atom": -1.546, "band_gap_with_spin_orbit_eV": 1.87, "least_direct_gap_with_spin_orbit_eV": 1.98, "dimensions_of_bonding": 3, "is_polar": true, "nearest_neighbours_Å": {"At–O": 1.99, "Li–O": 2.02, "Mg–O": 2.04}, "neighbours": {"Li": "6 O (3 at 2.02 and 3 at 2.46 Å) [LiO₆ octahedron, uneven bonds, angles 72 to 109°]", "Mg1": "6 O (3 at 2.04 and 3 at 2.15 Å) [MgO₆ octahedron, angles 81 to 101°]", "Mg2": "6 O (3 at 2.06 and 3 at 2.21 Å) [MgO₆ octahedron, angles 74 to 103°]", "At": "6 O (3 at 1.99 and 3 at 2.01 Å)", "O1": "1 At at 1.99 Å, 2 Mg at 2.06 and 2.15 Å and 1 Li at 2.46 Å", "O2": "1 At at 2.01 Å, 1 Li at 2.02 Å and 2 Mg at 2.04 and 2.21 Å"}, "shortest_distances_of_other_pairs_Å": {"Li–Mg": 3.16, "Mg–Mg": 3.77}, "lowest_mixture_of_other_formulas": [{"formula": "LiAtO3", "space_group": "Pnma", "share_of_atoms": 0.5, "formation_energy_eV_per_atom": -1.018, "structure_is_by_analogy": true}, {"formula": "MgO", "space_group": "Fm-3m", "share_of_atoms": 0.4, "formation_energy_eV_per_atom": -2.973, "structure_is_from": "the Materials Project"}, {"formula": "O2", "space_group": "C2/m", "share_of_atoms": 0.1, "formation_energy_eV_per_atom": -0.028, "structure_is_from": "the Materials Project"}], "energy_above_that_mixture_meV_per_atom": 80}, "notes_on_the_results": {"notes": ["The hull is built from a list of measured and predicted phases of these elements, in the same method. Most of those were relaxed by a learned potential and then loosely by DFT, which in a few left the potential's cell as it was. Where a further search of such a phase's structure and magnetic order ended lower and lowers the hull, that result counts.", "Through its 6 O, Li shares a face with 1 Mg, edges with 3 Mg, and corners with 3 Mg and 6 At. Through its 6 O, Mg1 shares a face with 1 Li, edges with 3 At, and corners with 3 Li and 6 Mg (Mg–O–Mg 127 to 135°). Through its 6 O, Mg2 shares a face with 1 At, edges with 3 Li, and corners with 6 Mg (Mg–O–Mg 127 to 135°) and 3 At. Through its 6 O, At shares a face with 1 Mg, edges with 3 Mg, and corners with 6 Li and 3 Mg.", "The formation energy is relative to bcc Li, hcp Mg, solid At₂ (a calculated form, as the solid has never been made) and O₂ molecules.", "The relaxed crystal is itself among the listed phases, one built by analogy with a form of LiMg₂IO₆.", "No moments survive from a start with parallel spins.", "The band gap is indirect, from the zone-boundary point k = (0, 0.5, 1) to Γ. The least direct gap lies at Γ. Here k is in the reciprocal axes of the conventional cell."]}, "run_times": {"relaxation_and_ground_state": ["The learned potential PET-MAD, first guess at the structure, which DFT may not use (10 atoms): 10 s on 4 vCPUs (AMD EPYC).", "Our DFT code, r²SCAN single point, 3 runs (10 atoms): from 9 s (4×4×4 k-mesh) to 29 s (98 k-points, spin-polarised) on 4 vCPUs (Intel Xeon), summing to 55 s.", "Our DFT code, r²SCAN relaxation (10 atoms, 98 k-points, 8 steps): 63 s on 4 vCPUs (Intel Xeon).", "Our DFT code, r²SCAN single point with band energies, 2 runs (10 atoms, 98 k-points): 16 s (bands at 25 k-points) and 23 s (bands at 91 k-points) on 4 vCPUs (Intel Xeon).", "Our DFT code, r²SCAN+SOC single point with band energies (10 atoms, 4×4×4 k-mesh, bands at 10 k-points): 47 s on 4 vCPUs (Intel Xeon).", "Together these used 14 vCPU-minutes."]}}